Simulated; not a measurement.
{"title": "Later ligand exchange, on hydroxylated hexagonal La₂O₃(0001), with 10.0 OH per nm²: first Zr(NEtMe)₄ binds at O–H and loses NEtMe as HNEtMe; and in this step the grafted group loses NEtMe as HNEtMe to another O–H", "sort": "later ligand exchange", "process": "Steps of this sort occur in a precursor's half-cycle of atomic layer deposition. These molecules and this surface are one of many combinations that were calculated for comparison, and need not be a working process.", "equation": "O–H* + O–Zr(NEtMe)₃* → (O)₂Zr(NEtMe)₂* + HNEtMe", "notation": "A star marks what is bound to the surface. The atoms before a grafted atom count the surface's hydrogens that its ligands have taken, and it may be bonded to more. NEtMe is ethylmethylamido.", "surface": "hydroxylated hexagonal La₂O₃(0001), with 10.0 OH per nm², carrying the product of O–H* + Zr(NEtMe)₄ → O–Zr(NEtMe)₃* + HNEtMe. Its Zr atom is bonded to one O and one OH of the face's own", "molecules": ["Zr(NEtMe)₄, tetrakis(ethylmethylamido)zirconium (TEMAZ)", "HNEtMe, ethylmethylamine"], "series": [{"series": "on several surfaces: first Zr(NEtMe)₄ binds at X–H and loses NEtMe as HNEtMe; and in this step the grafted group loses NEtMe as HNEtMe to another X–H", "what_changes": "the surface", "here": "hydroxylated hexagonal La₂O₃(0001), with 10.0 OH per nm²"}, {"series": "on hydroxylated hexagonal La₂O₃(0001), with 10.0 OH per nm²: first M(NEtMe)₄ binds at O–H and loses NEtMe as HNEtMe; and in this step the grafted group loses NEtMe as HNEtMe to another O–H", "what_changes": "the central atom M", "here": "Zr"}, {"series": "on hydroxylated hexagonal La₂O₃(0001), with 10.0 OH per nm²: first ZrL₄ binds at O–H and loses L as HL; and in this step the grafted group loses L as HL to another O–H", "what_changes": "the ligand L", "here": "NEtMe"}, {"series": "on hydroxylated hexagonal La₂O₃(0001), with 10.0 OH per nm²: Zr(NEtMe)₄ loses one NEtMe after another, the first as it arrives from the gas", "what_changes": "the number of ligands already lost", "here": 1}], "method": {"slab": "The slab was cut from the bulk crystal, with 2 layers of five planes, of which the lowest is held. Water was split on it, at places that were sought with the learned potential PET-MAD and ranked in r²SCAN+rVV10. Its top layer is an oxyhydroxide, with one OH in twelve buried. Its back is bare and relaxed. The cell has r²SCAN+rVV10's own lattice constants. The ending has many forms. This is the lowest that a search found in this cell, and an adsorbate may bring about a lower one. For this record DFT relaxed all but the 45 held atoms of the slab's 144 (La₃₆ZrC₉H₃₅N₃O₆₀), in a periodic cell of 11.79 by 11.79 Å at 120° (1.20 nm²) that is 30 Å high.", "dft": "Plane-wave PAW DFT in our DFT code, with a cutoff of 540 eV (around which the plane waves fade out), the Γ point alone, Gaussian smearing of 0.01 eV and a dipole correction. Each gas is one molecule in a box, at the same cutoff. Structures were converged on r²SCAN+rVV10's own forces, to 0.03 eV/Å unless a doubt says otherwise, by our optimiser, in which a learned potential only chooses the next point. Each energy is then a single point with a search for lower electronic states, magnetic ones included. The values in HSE06-D3(BJ), rev-vdW-DF2, RPBE and ωB97M-V are such single points on r²SCAN+rVV10's structures, and not those methods' own minima or saddles. RPBE has no dispersion term, so can put a state that dispersion binds, as it does a large adsorbed molecule, far too high.", "search": "Paths were searched with the potential PET-MAD (PET-MAD-S 1.6, learned from r²SCAN without spin), with D3(BJ) added. From 27 choices of reacting atoms it relaxed 279 poses with the bonds half made, tried to climb from 33 of them to saddles, and drove the bonds from 20 other starts, and found 50 paths, repeats included. The choices were of these sorts: at an OH bonded to two La and one Zr, with that group's own hydrogen; at an OH bonded to three La, with that group's own hydrogen; at an OH bonded to two La and one Zr, with the proton of a neighbour, an OH bonded to three La; at an OH bonded to three La, with the proton of a neighbour, an OH bonded to three La. A second learned potential made 192 further searches for saddles. The path that is given began as the second potential's proposal. 8 of the lowest paths were then tried in DFT. The record gives one that runs downhill from the gas if there is one, and otherwise the lowest, preferring those without side reactions. Each saddle has a negative curvature in DFT, and was followed down on both sides. A lower path, or another reaction altogether, may exist.", "zero_point_terms": "They are harmonic, from the vibrations of 19 atoms at and around the reacting bonds, with all the others held. Each is for r²SCAN+rVV10's own states, and needn't suit a method whose value is between others. None is given for a value whose free molecule isn't wholly among those atoms.", "warnings": "The optimiser's points go through the program's interface for dynamics, which can warn of a trajectory's energy whenever the search jumps to an unrelated structure. A real change of electronic state at a given structure shows against its single point, and is then listed as a doubt."}, "known_errors": ["This sort of step missed our check against measurements. Against 4 measured apparent activation energies, of silanes with silica's OH and of water with Al–CH₃, with zero-point terms added, r²SCAN+rVV10 was off by 0.27 eV on average (31% of their mean size), and too low in 2. On the same structures the error was 0.26 eV (30%) in HSE06-D3(BJ), 0.28 eV (33%) in rev-vdW-DF2, 0.48 eV (56%) in RPBE. Of 5 differences over 0.3 eV between those cases, r²SCAN+rVV10 had the right sign in 3, and was off by 0.45 eV (55%) on average. One reference was measured in supercritical CO₂, and one is our slope through two measured rates. No barrier of a metal precursor, or on a nitride, was checked. As a rough test of energies, one molecule's ligand exchanges in r²SCAN+rVV10 released this share of a whole cycle's measured heat, which includes the film's condensation: 72% for Al₂O₃.", "In 97 random steps of this kind, searched with one potential, a second search with twice the tries found a path more than 0.1 eV lower, or one with no barrier, in 16, where barriers averaged 0.9 eV. Three slower ones hadn't ended, and neither search can find a mechanism that wasn't among its routes.", "On our structures, mostly of non-metals, VASP's single points repeated 133 of r²SCAN+rVV10's barriers to 0.008 eV on average (1% of their mean size), and 159 reaction energies to 0.012 eV (1%). A finer k-mesh moved such values by under 0.01 eV on average (under 1%), and by 0.17 eV at most.", "Energies are electronic ones, extrapolated to no smearing, with no zero-point, thermal or entropy terms and no spin–orbit coupling. They hold for this slab and coverage, and the slab's size wasn't varied for this case."], "reacting_bonds": {"site_and_mechanism": "at an OH bonded to three La, with that group's own hydrogen", "bonds_to_form": ["H97–N135", "Zr108–O88"], "bonds_to_break": ["O88–H97"], "bonds_free_to_break_or_stay": ["Zr108–N135"]}, "outcome": "One saddle was found on the path. The path's largest rise is from the path's end to the products apart.", "values": [{"quantity": "barrier", "definition": "The energy of the saddle less that of the surface before the step. The path itself starts 0.12 eV above the latter, and no barrier between those two was calculated.", "eV": {"r²SCAN+rVV10": 0.24, "HSE06-D3(BJ)": 0.26, "rev-vdW-DF2": 0.28, "RPBE": 0.47, "ωB97M-V": 0.28}, "agreement": "The slab's 4 methods with dispersion span 0.04 eV, or 17% of r²SCAN+rVV10's value.", "zero_point_term_to_add_eV": {"r²SCAN+rVV10": -0.11}}, {"quantity": "reverse barrier", "definition": "The energy of the saddle less that of the path's end.", "eV": {"r²SCAN+rVV10": 0.78, "HSE06-D3(BJ)": 0.73, "rev-vdW-DF2": 0.77, "RPBE": 0.85, "ωB97M-V": 0.87}, "agreement": "The slab's 4 methods with dispersion span 0.14 eV, or 18% of r²SCAN+rVV10's value.", "zero_point_term_to_add_eV": {"r²SCAN+rVV10": -0.18}}, {"quantity": "largest rise", "definition": "Each method's own largest rise from one state to a later one, between the reactants and the products, among the states that it calculated. In r²SCAN+rVV10 it's from the path's end to the products apart.", "eV": {"r²SCAN+rVV10": 0.85, "HSE06-D3(BJ)": 0.82, "rev-vdW-DF2": 0.68, "RPBE": 0.47, "ωB97M-V": 0.95}, "agreement": "The slab's 4 methods with dispersion span 0.27 eV, or 32% of r²SCAN+rVV10's value."}, {"quantity": "reaction energy", "definition": "The energy of the products apart less that of the surface before the step. It's negative where the step releases energy. The surface after was relaxed from this path's end, and may not be in its lowest form.", "eV": {"r²SCAN+rVV10": 0.31, "HSE06-D3(BJ)": 0.36, "rev-vdW-DF2": 0.2, "RPBE": -0.93, "ωB97M-V": 0.36}, "agreement": "The slab's 4 methods with dispersion agree on the sign, and span 0.16 eV, or 52% of r²SCAN+rVV10's value. RPBE, without dispersion, has the opposite sign to r²SCAN+rVV10."}, {"quantity": "reaction energy to the lowest product found", "definition": "The same equation's energy, to the lowest product of a separate search over sites and conformers, which a learned potential proposed and DFT relaxed. No path to that product was calculated. This case's series take this value. Its route or site, before it relaxed: at an OH bonded to three La, with that group's own hydrogen. In it O88 is bonded to Zr108, La76 and La74; Zr108 is bonded to O88, O100, N135, N111 and O93. It's the lower of the two in r²SCAN+rVV10, but in RPBE the product of the plain reaction energy lies lower.", "eV": {"r²SCAN+rVV10": 0.22, "HSE06-D3(BJ)": 0.26, "rev-vdW-DF2": 0.11, "RPBE": -0.89, "ωB97M-V": 0.28}, "agreement": "The slab's 4 methods with dispersion agree on the sign, and span 0.17 eV, or 77% of r²SCAN+rVV10's value. RPBE, without dispersion, has the opposite sign to r²SCAN+rVV10."}, {"quantity": "reaction energy before anything leaves", "definition": "The energy of the path's end less that of the surface before the step.", "eV": {"r²SCAN+rVV10": -0.54, "HSE06-D3(BJ)": -0.46, "rev-vdW-DF2": -0.48, "RPBE": -0.38, "ωB97M-V": -0.59}, "agreement": "The slab's 4 methods with dispersion agree on the sign, and span 0.13 eV, or 24% of r²SCAN+rVV10's value. RPBE, without dispersion, has the same sign as r²SCAN+rVV10.", "zero_point_term_to_add_eV": {"r²SCAN+rVV10": 0.08}}, {"quantity": "desorption energy of what leaves", "definition": "The energy of the products apart less that of the path's end. It includes the surface's relaxation afterwards, and no barrier to it was searched for.", "eV": {"r²SCAN+rVV10": 0.85, "HSE06-D3(BJ)": 0.82, "rev-vdW-DF2": 0.68, "RPBE": -0.55, "ωB97M-V": 0.95}, "agreement": "The slab's 4 methods with dispersion agree on the sign, and span 0.27 eV, or 32% of r²SCAN+rVV10's value. RPBE, without dispersion, has the opposite sign to r²SCAN+rVV10."}], "rate_constants": {"about": "log₁₀ of rates in s⁻¹ over one saddle at one site, by harmonic transition-state theory. Each takes its method's energies, and r²SCAN+rVV10's quantum vibrations of the atoms that the zero-point terms cover, with those under 50 cm⁻¹ raised to that. The spread is that of the methods with dispersion. It isn't the whole error, since tunnelling, other paths, anharmonic motion and the other atoms' entropy are left out. None is given where a barrier is too low for the theory, or from a molecule that the method binds by under 3kT. They haven't been checked against measurements, and aren't rates of growth or etching.", "tables": [{"of": "From the surface before the step over the saddle. Another stretch of the step rises by more than this barrier, so the whole step can be slower.", "rates": [{"celsius": 100, "log10_per_second": {"r²SCAN+rVV10": 10.8, "HSE06-D3(BJ)": 10.5, "rev-vdW-DF2": 10.2, "RPBE": 7.8, "ωB97M-V": 10.3}, "spread_in_decades": 0.6}, {"celsius": 200, "log10_per_second": {"r²SCAN+rVV10": 11.2, "HSE06-D3(BJ)": 11.0, "rev-vdW-DF2": 10.8, "RPBE": 8.8, "ωB97M-V": 10.8}, "spread_in_decades": 0.4}, {"celsius": 300, "log10_per_second": {"r²SCAN+rVV10": 11.5, "HSE06-D3(BJ)": 11.3, "rev-vdW-DF2": 11.2, "RPBE": 9.5, "ωB97M-V": 11.2}, "spread_in_decades": 0.3}, {"celsius": 400, "log10_per_second": {"r²SCAN+rVV10": 11.7, "HSE06-D3(BJ)": 11.5, "rev-vdW-DF2": 11.4, "RPBE": 10.0, "ωB97M-V": 11.4}, "spread_in_decades": 0.3}]}, {"of": "Backwards from the path's end over the saddle. The molecule can desorb instead, so this doesn't rank gases by how readily they react.", "rates": [{"celsius": 100, "log10_per_second": {"r²SCAN+rVV10": 4.5, "HSE06-D3(BJ)": 5.2, "rev-vdW-DF2": 4.7, "RPBE": null, "ωB97M-V": 3.3}, "spread_in_decades": 1.9}, {"celsius": 200, "log10_per_second": {"r²SCAN+rVV10": 6.2, "HSE06-D3(BJ)": 6.8, "rev-vdW-DF2": 6.4, "RPBE": null, "ωB97M-V": 5.3}, "spread_in_decades": 1.5}, {"celsius": 300, "log10_per_second": {"r²SCAN+rVV10": 7.4, "HSE06-D3(BJ)": 7.9, "rev-vdW-DF2": 7.5, "RPBE": null, "ωB97M-V": 6.6}, "spread_in_decades": 1.3}, {"celsius": 400, "log10_per_second": {"r²SCAN+rVV10": 8.2, "HSE06-D3(BJ)": 8.6, "rev-vdW-DF2": 8.3, "RPBE": null, "ωB97M-V": 7.6}, "spread_in_decades": 1.0}]}]}, "states": {"about": "All of these are r²SCAN+rVV10's, unless a key names another method. An atom's number is its place in the cell, and a bonded neighbour is any atom within about 1.3 times the sum of the covalent radii, which at a saddle can be a mere contact. Energies count from the surface before the step, with any arriving gas far away. An imaginary wavenumber is from DFT's curvature along a direction that the optimiser's model gave, so its size is a lower limit. Stiff vibrations are the harmonic ones above 1300 cm⁻¹, of the atoms around the reacting bonds alone. A slab's gap and edges are those of the whole thin slab at its k-points, surface states and underside included, so they aren't the material's own. Where a molecule has no bound empty level, its LUMO is a state of its box. The dipole is the whole cell's, and is positive where its positive end is on top.", "in_order": [{"state": "the surface before the step", "is": "a minimum", "energy_eV": 0.0, "lengths_Å": {"H97–N135": 4.8, "Zr108–O88": 3.58, "O88–H97": 0.97, "Zr108–N135": 2.18}, "bonded_neighbours_Å": {"O88": "H97 0.97, La76 2.51, La74 2.64, La80 2.67", "H97": "O88 0.97", "Zr108": "O100 1.94, O93 2.22, N111 2.11, N123 2.13, N135 2.18", "N135": "C136 1.45, C134 1.45, Zr108 2.18"}, "bader_charges_e": {"O88": -1.34, "H97": 0.57, "Zr108": 2.49, "N135": -1.24}, "gap_eV": {"r²SCAN+rVV10": 3.32, "HSE06-D3(BJ)": 4.01}, "band_edges_from_the_vacuum_eV": {"r²SCAN+rVV10": {"highest_filled": -4.47, "lowest_empty": -1.15}, "HSE06-D3(BJ)": {"highest_filled": -5.04, "lowest_empty": -1.04}}, "dipole_e_Å": 0.35}, {"state": "the path's start", "is": "a minimum", "energy_eV": 0.12, "lengths_Å": {"H97–N135": 1.99, "Zr108–O88": 2.38, "O88–H97": 0.99, "Zr108–N135": 2.25}}, {"state": "the saddle", "is": "a saddle", "energy_eV": 0.24, "lengths_Å": {"H97–N135": 1.41, "Zr108–O88": 2.23, "O88–H97": 1.15, "Zr108–N135": 2.39}, "angles_deg": {"O88–H97–N135": 152, "Zr108–N135–H97": 67, "H97–O88–Zr108": 76, "N135–Zr108–O88": 65}, "imaginary_wavenumber_per_cm": 780, "bonded_neighbours_Å": {"O88": "H97 1.15, Zr108 2.23, La76 2.55, La74 2.71", "H97": "O88 1.15, Zr108 2.25", "Zr108": "O100 1.97, O88 2.23, O93 2.28, N111 2.11, N123 2.17, N135 2.39, H97 2.25", "N135": "C136 1.44, C134 1.46, Zr108 2.39"}, "bader_charges_e": {"O88": -1.37, "H97": 0.54, "Zr108": 2.56, "N135": -1.21}, "gap_eV": {"r²SCAN+rVV10": 2.96, "HSE06-D3(BJ)": 3.73}, "dipole_e_Å": 0.2, "other_bonds_since_the_reactants": "La80–O88 parted"}, {"state": "the path's end", "is": "a minimum", "energy_eV": -0.54, "lengths_Å": {"H97–N135": 1.02, "Zr108–O88": 2.03, "O88–H97": 2.57, "Zr108–N135": 2.56}, "bonded_neighbours_Å": {"O88": "Zr108 2.03, La76 2.45, La80 2.75, La74 2.98", "H97": "N135 1.02", "Zr108": "O100 1.98, O88 2.03, O93 2.27, N123 2.17, N111 2.18, N135 2.56", "N135": "H97 1.02, C136 1.47, C134 1.47, Zr108 2.56"}, "bader_charges_e": {"O88": -1.35, "H97": 0.37, "Zr108": 2.54, "N135": -1.08}, "gap_eV": {"r²SCAN+rVV10": 2.68, "HSE06-D3(BJ)": 3.43}, "dipole_e_Å": 0.32}, {"state": "the surface after the step", "is": "a minimum", "lengths_Å": {"Zr108–O88": 1.95}, "stiff_vibrations_per_cm": [3844], "bonded_neighbours_Å": {"O88": "Zr108 1.95, La76 2.48, La74 2.68", "Zr108": "O88 1.95, O100 1.98, O93 2.27, N111 2.11, N123 2.20"}, "bader_charges_e": {"O88": -1.33, "Zr108": 2.49}, "gap_eV": {"r²SCAN+rVV10": 2.83, "HSE06-D3(BJ)": 3.51}, "band_edges_from_the_vacuum_eV": {"r²SCAN+rVV10": {"highest_filled": -4.25, "lowest_empty": -1.41}, "HSE06-D3(BJ)": {"highest_filled": -4.84, "lowest_empty": -1.33}}, "dipole_e_Å": 0.24, "other_bonds_since_the_reactants": "La80–O88 parted"}, {"state": "the leaving gas", "is": "a molecule of C₃H₉N", "lengths_Å": {"H97–N135": 1.01}, "bonded_neighbours_Å": {"H97": "N135 1.01", "N135": "H97 1.01, C136 1.45, C134 1.45"}, "bader_charges_e": {"H97": 0.33, "N135": -1.03}, "homo_lumo_gap_eV": {"r²SCAN+rVV10": 5.15, "HSE06-D3(BJ)": 5.6}}]}, "structures": {"about": "Positions in Å of the reacting groups and the atoms that hold them, with the vacuum along +z. The slab is periodic in its plane, so two bonded atoms may be printed a cell apart. The minima and saddles are r²SCAN+rVV10's.", "the path's start": "La74 2.10 8.00 15.87; La76 0.01 4.65 16.15; La80 -2.16 8.05 15.78; O88 0.10 6.94 17.44; O93 1.25 9.61 17.68; H97 0.62 6.73 18.25; O100 -1.41 9.64 17.38; Zr108 -0.46 8.73 18.90; N111 -0.48 10.35 20.24; N123 -2.13 7.55 19.64; C133 1.18 5.25 20.87; C134 0.82 6.72 21.09; N135 1.15 7.59 19.97; C136 2.55 7.91 20.03; H137 0.96 4.64 21.75; H138 2.25 5.13 20.66; H139 0.62 4.84 20.03; H140 1.32 7.07 22.01; H141 -0.26 6.78 21.30; H142 3.22 7.03 20.06; H143 2.81 8.51 20.92; H144 2.85 8.50 19.15", "the saddle": "La74 2.11 7.98 15.91; La76 0.02 4.72 16.30; La80 -2.19 8.06 15.68; O88 0.26 6.91 17.58; O93 1.24 9.62 17.66; H97 0.88 6.86 18.55; O100 -1.44 9.58 17.37; Zr108 -0.47 8.63 18.80; N111 -0.36 10.14 20.26; N123 -2.11 7.46 19.62; C133 1.40 5.01 20.71; C134 0.95 6.46 20.94; N135 1.27 7.34 19.82; C136 2.61 7.85 19.96; H137 1.22 4.39 21.60; H138 2.46 4.96 20.47; H139 0.84 4.57 19.88; H140 1.42 6.84 21.86; H141 -0.12 6.47 21.12; H142 3.37 7.05 20.13; H143 2.71 8.54 20.82; H144 2.92 8.40 19.07", "the path's end": "La74 2.11 8.03 15.79; La76 -0.02 4.78 16.35; La80 -2.13 7.99 15.77; O88 -0.17 6.98 17.40; O93 1.27 9.53 17.61; H97 1.99 7.12 18.79; O100 -1.47 9.63 17.41; Zr108 -0.45 8.52 18.70; N111 -0.18 9.99 20.28; N123 -2.04 7.48 19.74; C133 2.49 5.20 20.62; C134 1.29 6.10 20.38; N135 1.60 7.37 19.69; C136 2.58 8.18 20.41; H137 2.17 4.23 21.03; H138 3.21 5.62 21.33; H139 3.02 5.00 19.68; H140 0.80 6.34 21.32; H141 0.56 5.58 19.76; H142 3.58 7.75 20.43; H143 2.25 8.32 21.44; H144 2.63 9.17 19.96"}, "run_times": ["search for the lowest product with the learned potential PET-MAD and D3(BJ), 2 runs (144 to 157 atoms): 766 to 1,297 s each on 16 vCPUs (AMD EPYC).", "first guesses at the step's saddles with the learned potential PET-MAD and D3(BJ), 2 runs (144 to 157 atoms): 979 to 1,240 s each on 16 vCPUs (AMD EPYC).", "relaxations with a learned potential, and not DFT, 2 runs (131 to 144 atoms): 10 to 55 s each on one shared H100.", "checks of the proposed structures with the learned potential PET-MAD and D3(BJ), 3 runs (144 to 157 atoms): 95 to 368 s each on 8 vCPUs (AMD EPYC).", "r²SCAN+rVV10 relaxation in our DFT code, with the learned potential PET-MAD choosing the steps, 11 runs (108 to 144 atoms): 58 to 232 s each on 16 vCPUs (AMD EPYC, Intel Xeon).", "r²SCAN+rVV10 single point in our DFT code, with a search for lower electronic states, 16 runs (108 to 144 atoms): 65 to 238 s each on 16 vCPUs (AMD EPYC, AMD EPYC 9755, Intel Xeon, Intel Xeon 6975P-C, Intel Xeon Platinum 8488C).", "r²SCAN+rVV10 relaxation of a molecule in our DFT code, with the learned potential PET-MAD choosing the steps (49 atoms): 73 s on 16 vCPUs (AMD EPYC).", "r²SCAN+rVV10 single point of a molecule in our DFT code, with a search for lower electronic states (49 atoms): 75 s on 16 vCPUs (AMD EPYC).", "search for the step's paths with the learned potential PET-MAD and D3(BJ) (144 atoms): 4,945 s on 16 vCPUs (AMD EPYC).", "searches for saddles and their ends with a learned potential, and not DFT, 3 runs (144 atoms): 17 to 156 s each on one shared H100.", "turning groups about their bonds, with no energies: 6 s on 4 vCPUs (Intel Xeon).", "r²SCAN+rVV10 search for saddles and their ends in our DFT code, with the learned potential PET-MAD choosing the steps (144 atoms): 2,766 s on 16 vCPUs (Intel Xeon).", "r²SCAN+rVV10 relaxation of a molecule in our DFT code, with the learned potential PET-MAD choosing the steps, 2 runs (13 atoms): 34 to 38 s each on 8 vCPUs (AMD EPYC, Intel Xeon).", "r²SCAN+rVV10 single point of a molecule in our DFT code, with a search for lower electronic states, 2 runs (13 atoms): 31 to 102 s each on 8 vCPUs (AMD EPYC, Intel Xeon).", "rev-vdW-DF2 single point in our DFT code, with a search for lower electronic states, 2 runs (131 to 144 atoms): 66 to 69 s each on 16 vCPUs (AMD EPYC).", "RPBE single point in our DFT code, with a search for lower electronic states, 2 runs (131 to 144 atoms): 51 to 56 s each on 16 vCPUs (AMD EPYC).", "HSE06-D3(BJ) single point in our DFT code, with a search for lower electronic states, 2 runs (131 to 144 atoms): 15 to 21 s each on one H100.", "ωB97M-V single point in our DFT code, with a search for lower electronic states, 2 runs (131 to 144 atoms): 33 to 43 s each on one H100.", "rev-vdW-DF2 single point of a molecule in our DFT code, with a search for lower electronic states (13 atoms): 39 s on 8 vCPUs (AMD EPYC).", "RPBE single point of a molecule in our DFT code, with a search for lower electronic states (13 atoms): 20 s on 8 vCPUs (AMD EPYC).", "HSE06-D3(BJ) single point of a molecule in our DFT code, with a search for lower electronic states (13 atoms): 33 s on 8 vCPUs (AMD EPYC).", "ωB97M-V single point of a molecule in our DFT code, with a search for lower electronic states (13 atoms): 85 s on 8 vCPUs (AMD EPYC).", "rev-vdW-DF2 single points on 3 structures in our DFT code, with a search for lower electronic states (144 atoms): 506 s on 16 vCPUs (Intel Xeon).", "RPBE single points on 3 structures in our DFT code, with a search for lower electronic states (144 atoms): 149 s on 16 vCPUs (AMD EPYC).", "HSE06-D3(BJ) single points on 3 structures in our DFT code, with a search for lower electronic states (144 atoms): 48 s on one H100.", "ωB97M-V single points on 3 structures in our DFT code, with a search for lower electronic states (144 atoms): 101 s on one H100.", "r²SCAN+rVV10 force constants by finite differences in our DFT code, 4 runs (131 to 144 atoms): 1,429 to 3,963 s each on 16 vCPUs (AMD EPYC, Intel Xeon).", "r²SCAN+rVV10 force constants by finite differences in our DFT code (13 atoms): 264 s on 8 vCPUs (AMD EPYC)."]}